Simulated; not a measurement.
{"formula": "ZnInGaTeSe3", "space_group": "P1", "property": "surface energy and band edges", "of": {"face": "(1 0 -1)", "terminations": ["Zn, with Se at 0.53 Å and Se at 1.88 Å beneath it as cut", "Se, with Ga at 0.75 Å beneath it as cut"]}, "method": {"name": "r²SCAN+rVV10 on a slab", "program": "dft"}, "notes": ["The cut breaks 2.7 Ga–Se (2.42 Å), 2.7 Zn–Se (2.47 Å) and 2.7 Zn–Te (2.63 Å) bonds per nm², for the two new faces together.", "The slab's two sides differ, so its energy and stress are their means, and any pair of numbers is in the order of the terminations.", "The slab is bare and stoichiometric. A learned potential (PET-OMat) chose its cut.", "The values leave out spin–orbit coupling.", "The remaining notes are on the crystal's structure and ground state.", "The gap in r²SCAN+rVV10 is typically 20 to 30% too narrow, by our tests.", "With spin–orbit coupling a gap in r²SCAN+rVV10 is usually too narrow, so it needn't be nearer the real one than the gap without."], "caution": "Some of these results are doubtful; see the notes after them.", "values": {"mean_surface_energy_J_per_m2": null, "ionisation_energy_eV": null, "electron_affinity_eV": null}, "structure": {"cell": {"a": 5.819, "b": 5.825, "c": 6.868, "alpha": 113.88, "beta": 113.79, "gamma": 91.3}, "sites": [["Zn", "1a", 0, 0, 0], ["In", "1a", 0.4861, 0.5177, 0.003], ["Ga", "1a", 0.2584, 0.7762, 0.5141], ["Te", "1a", 0.881, 0.3746, 0.2923], ["Se", "1a", 0.0983, 0.119, 0.7326], ["Se", "1a", 0.3785, 0.9175, 0.2747], ["Se", "1a", 0.6224, 0.6359, 0.7317]], "relaxed_in": "r²SCAN+rVV10", "starting_structure": "a calculated one from the Open Quantum Materials Database", "slab": {"atoms": 28, "thickness_A": 20.5, "surface_cell": {"a": 5.82, "b": 6.98, "gamma": 114.6}}}, "ground_state": {"method": "r²SCAN+rVV10", "program": "dft", "energy_above_hull_meV_per_atom": 19, "magnetic_order": "none"}, "notes_on_the_results": {"notes": ["As cut, the slab has an electric field inside, from a polar cut or from charge that passes between its sides, and it wasn't relaxed. Another termination of this face needn't have one. Such a field tilts a slab's levels, and makes its energy depend on its thickness. So its figures are unreliable, and none is given as a value."], "on_the_method": {"known_error": "None applies, since it gives no value."}}, "run_times": {"this_property": ["The learned potential PET-OMat, first guess at the structure, which DFT may not use (7 atoms): 8 s on 4 vCPUs (AMD EPYC).", "The learned potential PET-OMat, screening and relaxations of candidate slabs, 6 runs (at most 128 atoms): from 52 s (1 face) to 3.5 min (12 faces) on 16 vCPUs (AMD EPYC), summing to 8.4 min.", "r²SCAN+rVV10 single point, 41 runs: from 20 s (14 atoms, 40 k-points) to 42 min (56 atoms, 50 k-points, cell with vacuum) on 16 vCPUs, summing to 4.6 h.", "r²SCAN+rVV10 single point, 5 runs (7 atoms): from 16 s (54 k-points) to 32 s (60 k-points) on 4 vCPUs, summing to 2.1 min.", "r²SCAN+rVV10 relaxation in a fixed cell, 5 runs (cell with vacuum): from 10 min (42 atoms, 6 k-points, 8 steps) to 3.8 h (56 atoms, 28 k-points, 17 steps) on 16 vCPUs, summing to 5.9 h.", "r²SCAN+rVV10 single point with band energies (56 atoms, 8 k-points, bands at 22 k-points, cell with vacuum): 16 min on 16 vCPUs (Intel Xeon).", "r²SCAN+rVV10 single point with band energies, 2 runs (7 atoms, bands at 1 k-point): 27 s (45 k-points) and 32 s (4×4×4 k-mesh) on 4 vCPUs (Intel Xeon).", "HSE06 single point with band energies (7 atoms, 4×4×4 k-mesh, bands at 1 k-point): 2.2 min on 16 vCPUs (Intel Xeon).", "HSE06 single point (42 atoms, 6 k-points, cell with vacuum): 80 min on 16 vCPUs (Intel Xeon).", "HSE06 single point (42 atoms, 8 k-points, cell with vacuum): 85 min on 32 vCPUs (AMD EPYC).", "Together these used 242 vCPU-hours.", "These runs were for 12 cuts of its faces together."]}}